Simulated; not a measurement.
{"material": "amorphous Zr₀.₈Ga₀.₂O₁.₉ on monolayer MoS₂", "family": "amorphous insulators on monolayer channels", "design": {"channel": "MoS2", "host": "Zr", "guest": "Ga", "share": 0.2, "nitrogen": 0}, "what": "one cell of amorphous Zr₀.₈Ga₀.₂O₁.₉", "formula": "Ga8Zr32O76", "method": "Quenched from the melt with the learned potential PET-MAD, which also gave the vibrations, and relaxed with its cell in r²SCAN (our DFT code). The gap with vibrations is from one snapshot, so its difference from the gap at rest is noisy. A gap is at Γ. It passes over one filled level for every 20 anions, and up to as many empty ones that are spread over fewer than ten atoms. The optical permittivity is from r²SCAN in VASP.", "check_against_measurements": {"summary": "This method failed its check, against 20 barriers for holes by photoemission on MoS₂ and WS₂ of one or more layers. A change of insulator was 1.31 eV off (root mean square), where 0.5 was allowed and predicting no change gives 1.28. The values were 1.0 eV off, and the worst, one each of TiO₂ and ZnO, 2.5 eV. Three changes of channel on silica were 0.95 eV off, against 0.57. Six conduction edges by internal photoemission were from 0.4 eV too low to 1.4 eV too high. These figures are from before hydrogen was tethered to the anions in the melt. The channel's gap, which the barrier for electrons subtracts, is unchecked, as are the density, the permittivity and the bonds.", "properties": {}}, "caveats": ["By our own rule, a cell is partly crystallised if its cations' strongest Bragg peak is over half a perfect crystal's. Glassy ones have 0.15 to 0.4 of it, and some lie between.", "The hybrid's gaps of these glasses can miss those of real films by about 2 eV either way. Silica's is 9.9 eV against a measured 8.9 (Afanas'ev and Stesmans, 2000)."], "quench_ps": 14.1, "partly_crystallised": false, "density_g_cm3": 5.222, "optical_permittivity_zz": 4.257, "gap_ev": {"r2scan": 4.148, "hse06": 5.217, "dielectric_dependent_pbe0": 5.84, "dielectric_dependent_pbe0_with_vibrations": 5.387}, "cations": {"Ga": {"anions_around": 4.625, "median_bond_angstrom": 1.864}, "Zr": {"anions_around": 6.531, "median_bond_angstrom": 2.125}}, "largest_force_left_ev_angstrom": 0.227, "structure_from_learned_potential": {"lattice_angstrom": [[11.465, 0.0, 0.0], [0.0, 11.465, 0.0], [0.0, 0.0, 11.465]], "sites_fractional": [["O", 0.8338, 0.2537, 0.5019], ["Zr", 0.9969, 0.6025, 0.5324], ["O", 0.8955, 0.2479, 0.7706], ["Zr", 0.4445, 0.4998, 0.0015], ["Zr", 0.8022, 0.079, 0.4766], ["O", 0.938, 0.3388, 0.0423], ["O", 0.4804, 0.0995, 0.2588], ["Zr", 0.6913, 0.3191, 0.3743], ["Ga", 0.1235, 0.6622, 0.2742], ["O", 0.1961, 0.7774, 0.1887], ["O", 0.2183, 0.5425, 0.3146], ["O", 0.9904, 0.4895, 0.3845], ["O", 0.1078, 0.1207, 0.8779], ["O", 0.8992, 0.8815, 0.4987], ["Zr", 0.7458, 0.1683, 0.8354], ["O", 0.1016, 0.7207, 0.9679], ["O", 0.4627, 0.2437, 0.5477], ["Zr", 0.7843, 0.2384, 0.1021], ["O", 0.4357, 0.5799, 0.8411], ["O", 0.4977, 0.5412, 0.1735], ["O", 0.231, 0.1482, 0.2939], ["Zr", 0.7705, 0.7883, 0.3774], ["O", 0.3692, 0.3157, 0.1984], ["Zr", 0.9774, 0.9283, 0.6533], ["O", 0.3044, 0.0868, 0.4955], ["O", 0.3041, 0.3632, 0.4185], ["Zr", 0.33, 0.7206, 0.7894], ["Ga", 0.48, 0.1497, 0.6733], ["O", 0.5239, 0.803, 0.832], ["Zr", 0.3933, 0.207, 0.3828], ["O", 0.614, 0.8843, 0.1057], ["Ga", 0.2297, 0.6911, 0.057], ["Zr", 0.6553, 0.896, 0.7033], ["O", 0.0046, 0.6136, 0.1749], ["O", 0.3599, 0.4344, 0.6709], ["Zr", 0.6074, 0.6385, 0.8171], ["O", 0.8229, 0.6492, 0.4902], ["O", 0.1521, 0.9507, 0.3415], ["O", 0.3521, 0.7502, 0.9707], ["O", 0.999, 0.7217, 0.6665], ["Zr", 0.3293, 0.9492, 0.6117], ["O", 0.9948, 0.1016, 0.5982], ["Zr", 0.5025, 0.7287, 0.4915], ["O", 0.6516, 0.1305, 0.0177], ["Zr", 0.5336, 0.9272, 0.2882], ["O", 0.7998, 0.4941, 0.1134], ["Zr", 0.127, 0.0986, 0.4553], ["Zr", 0.9401, 0.4395, 0.2249], ["O", 0.5639, 0.5959, 0.6297], ["O", 0.6491, 0.8092, 0.5382], ["O", 0.5951, 0.7389, 0.3255], ["O", 0.9015, 0.8786, 0.0509], ["Zr", 0.3781, 0.4784, 0.2874], ["Zr", 0.2105, 0.264, 0.1452], ["O", 0.7284, 0.743, 0.7424], ["O", 0.7056, 0.9481, 0.3553], ["O", 0.7392, 0.3154, 0.9391], ["O", 0.4634, 0.3306, 0.9854], ["O", 0.6184, 0.5785, 0.9869], ["Zr", 0.7398, 0.5391, 0.6046], ["O", 0.905, 0.466, 0.6151], ["O", 0.0617, 0.0519, 0.1373], ["O", 0.4503, 0.0362, 0.9475], ["O", 0.9567, 0.0769, 0.3752], ["O", 0.198, 0.9402, 0.0008], ["O", 0.7335, 0.5121, 0.7827], ["O", 0.7015, 0.9771, 0.8609], ["O", 0.9875, 0.8879, 0.8212], ["O", 0.2829, 0.8988, 0.7848], ["Zr", 0.6682, 0.5846, 0.1937], ["Zr", 0.0421, 0.2987, 0.8894], ["Zr", 0.8222, 0.4762, 0.9385], ["O", 0.1387, 0.9354, 0.5709], ["O", 0.1111, 0.3415, 0.7314], ["O", 0.7798, 0.72, 0.2021], ["O", 0.6573, 0.1546, 0.4202], ["O", 0.3323, 0.1105, 0.7284], ["O", 0.0939, 0.2722, 0.4823], ["Ga", 0.144, 0.4121, 0.4071], ["Zr", 0.4724, 0.4275, 0.5453], ["Zr", 0.9664, 0.2912, 0.6106], ["Zr", 0.4985, 0.1973, 0.0909], ["O", 0.7859, 0.0104, 0.6479], ["O", 0.5051, 0.9867, 0.6445], ["O", 0.8688, 0.6595, 0.9533], ["O", 0.3974, 0.902, 0.1631], ["O", 0.301, 0.1241, 0.0738], ["O", 0.8773, 0.0994, 0.9608], ["O", 0.4338, 0.8835, 0.4243], ["O", 0.9828, 0.4852, 0.8637], ["O", 0.1924, 0.6086, 0.7756], ["O", 0.2922, 0.5431, 0.0794], ["O", 0.0808, 0.7152, 0.4187], ["Zr", 0.0116, 0.6645, 0.8384], ["Ga", 0.9089, 0.7223, 0.101], ["Ga", 0.0342, 0.8647, 0.4036], ["Zr", 0.2306, 0.9758, 0.1815], ["O", 0.1424, 0.5039, 0.5514], ["O", 0.6057, 0.1978, 0.7505], ["O", 0.4411, 0.5695, 0.4311], ["O", 0.5114, 0.3585, 0.3673], ["O", 0.375, 0.7679, 0.6211], ["O", 0.8024, 0.071, 0.1732], ["O", 0.8404, 0.2986, 0.2632], ["Zr", 0.4742, 0.8766, 0.9977], ["Ga", 0.2085, 0.4642, 0.6921], ["O", 0.097, 0.354, 0.2428], ["O", 0.1814, 0.3211, 0.9848], ["Ga", 0.938, 0.0099, 0.2311], ["Zr", 0.0258, 0.9848, 0.9639], ["Zr", 0.2803, 0.0599, 0.8889], ["Zr", 0.7499, 0.9716, 0.0305], ["O", 0.656, 0.4048, 0.5397], ["O", 0.6296, 0.2832, 0.1816], ["O", 0.9311, 0.8533, 0.278], ["O", 0.7223, 0.4973, 0.3257]]}, "structure_after_r2scan": {"lattice_angstrom": [[11.591, 0.157, 0.216], [0.157, 10.765, 0.104], [0.216, 0.104, 11.966]], "sites_fractional": [["O", 0.8195, 0.2488, 0.5029], ["Zr", 0.99, 0.5997, 0.5271], ["O", 0.8909, 0.2309, 0.7559], ["Zr", 0.4327, 0.5147, 0.0221], ["Zr", 0.8144, 0.0557, 0.4725], ["O", 0.9811, 0.3133, 0.0659], ["O", 0.4936, 0.1467, 0.2469], ["Zr", 0.7013, 0.3262, 0.3945], ["Ga", 0.1276, 0.655, 0.2681], ["O", 0.1948, 0.7794, 0.1844], ["O", 0.2295, 0.5298, 0.3046], ["O", 0.9965, 0.4734, 0.3782], ["O", 0.1066, 0.0934, 0.8849], ["O", 0.919, 0.8699, 0.5072], ["Zr", 0.749, 0.1773, 0.8402], ["O", 0.1172, 0.747, 0.9635], ["O", 0.4694, 0.2438, 0.569], ["Zr", 0.7938, 0.2602, 0.0922], ["O", 0.4244, 0.5858, 0.8589], ["O", 0.4886, 0.5691, 0.179], ["O", 0.2596, 0.1274, 0.3295], ["Zr", 0.7444, 0.738, 0.3495], ["O", 0.3788, 0.3668, 0.1653], ["Zr", 0.9644, 0.9176, 0.6609], ["O", 0.2976, 0.0855, 0.5373], ["O", 0.3111, 0.3505, 0.4223], ["Zr", 0.3393, 0.6471, 0.7215], ["Ga", 0.4702, 0.1377, 0.6864], ["O", 0.5592, 0.8353, 0.8778], ["Zr", 0.4038, 0.1752, 0.409], ["O", 0.6126, 0.9216, 0.1088], ["Ga", 0.2373, 0.705, 0.0513], ["Zr", 0.6425, 0.9295, 0.7362], ["O", 0.0119, 0.6033, 0.1717], ["O", 0.336, 0.4577, 0.6599], ["Zr", 0.586, 0.6544, 0.8271], ["O", 0.8311, 0.6431, 0.4713], ["O", 0.1536, 0.9335, 0.3581], ["O", 0.3909, 0.7243, 0.0271], ["O", 0.9817, 0.7074, 0.673], ["Zr", 0.3038, 0.9366, 0.6627], ["O", 0.9772, 0.0918, 0.5797], ["Zr", 0.4837, 0.7734, 0.4551], ["O", 0.6624, 0.1516, 0.012], ["Zr", 0.5867, 0.9858, 0.2865], ["O", 0.8203, 0.4715, 0.0976], ["Zr", 0.1392, 0.0758, 0.4725], ["Zr", 0.957, 0.4232, 0.2221], ["O", 0.5222, 0.5932, 0.6648], ["O", 0.6351, 0.7236, 0.5012], ["O", 0.5736, 0.7848, 0.3043], ["O", 0.91, 0.8864, 0.0562], ["Zr", 0.3976, 0.4764, 0.3043], ["Zr", 0.215, 0.3439, 0.103], ["O", 0.6883, 0.7543, 0.7068], ["O", 0.734, 0.9234, 0.3719], ["O", 0.7717, 0.3342, 0.9289], ["O", 0.4392, 0.3394, 0.9643], ["O", 0.6216, 0.5733, 0.9823], ["Zr", 0.7201, 0.5852, 0.6055], ["O", 0.8825, 0.4692, 0.6094], ["O", 0.0696, 0.0189, 0.136], ["O", 0.448, 0.0746, 0.9756], ["O", 0.9534, 0.0518, 0.3595], ["O", 0.2501, 0.9529, 0.0071], ["O", 0.7263, 0.5401, 0.7783], ["O", 0.7509, 0.9844, 0.8598], ["O", 0.9974, 0.8718, 0.8252], ["O", 0.2928, 0.8128, 0.7869], ["Zr", 0.6636, 0.5382, 0.1662], ["Zr", 0.0132, 0.2682, 0.8927], ["Zr", 0.8122, 0.5124, 0.9228], ["O", 0.1366, 0.9342, 0.611], ["O", 0.0929, 0.3043, 0.7272], ["O", 0.7597, 0.6995, 0.1761], ["O", 0.6651, 0.1414, 0.3898], ["O", 0.3363, 0.0992, 0.7674], ["O", 0.0873, 0.2562, 0.4755], ["Ga", 0.1509, 0.3943, 0.3999], ["Zr", 0.4719, 0.4362, 0.5495], ["Zr", 0.9599, 0.2931, 0.6012], ["Zr", 0.4964, 0.22, 0.0848], ["O", 0.7802, 0.991, 0.6368], ["O", 0.4932, 0.9647, 0.6528], ["O", 0.8864, 0.6765, 0.9576], ["O", 0.3978, 0.9314, 0.1883], ["O", 0.2846, 0.168, 0.1027], ["O", 0.883, 0.1323, 0.9644], ["O", 0.4736, 0.9702, 0.4153], ["O", 0.9741, 0.4764, 0.8633], ["O", 0.1759, 0.5825, 0.7679], ["O", 0.2538, 0.5294, 0.051], ["O", 0.0798, 0.7024, 0.4083], ["Zr", 0.0274, 0.6706, 0.8364], ["Ga", 0.9065, 0.7208, 0.1132], ["Ga", 0.0142, 0.8586, 0.3836], ["Zr", 0.2353, 0.996, 0.2059], ["O", 0.1206, 0.4748, 0.5522], ["O", 0.6059, 0.1455, 0.7578], ["O", 0.4373, 0.5867, 0.4372], ["O", 0.5173, 0.3524, 0.3824], ["O", 0.3536, 0.7742, 0.5808], ["O", 0.7957, 0.0759, 0.1704], ["O", 0.8263, 0.3076, 0.2633], ["Zr", 0.4558, 0.8945, 0.0313], ["Ga", 0.1825, 0.432, 0.6885], ["O", 0.1155, 0.3365, 0.241], ["O", 0.185, 0.2992, 0.9407], ["Ga", 0.9313, 0.9985, 0.2148], ["Zr", 0.0691, 0.9379, 0.9725], ["Zr", 0.278, 0.128, 0.9289], ["Zr", 0.7551, 0.9784, 0.0276], ["O", 0.6495, 0.4322, 0.543], ["O", 0.6274, 0.3462, 0.1346], ["O", 0.9206, 0.8247, 0.2646], ["O", 0.6975, 0.5197, 0.3247]]}, "run_times": ["r²SCAN and HSE06 on the channel in our DFT code, 2 runs (3 to 12 atoms): 8 to 30 s each on 16 vCPUs (AMD EPYC, Intel Xeon).", "melt, quench and vibrations of the glass with PET-MAD, 6 runs (116 atoms): 1,118 to 2,377 s each on 4 vCPUs (AMD EPYC, Intel Xeon).", "r²SCAN relaxation of the glass in our DFT code, 6 runs (116 atoms): 289 to 874 s each on 16 vCPUs (AMD EPYC, Intel Xeon).", "levels of the glass in our DFT code, once with HSE06 and twice with dielectric-dependent PBE0, 6 runs (116 atoms): 383 to 644 s each on 16 vCPUs (AMD EPYC, Intel Xeon).", "melt and quench of the film with PET-MAD, 16 runs (128 atoms): 2,256 to 2,701 s each on 4 vCPUs (AMD EPYC).", "relaxation of the sheet on the film with PET-MAD and D3, 16 runs (164 atoms): 298 to 764 s each on 4 vCPUs (AMD EPYC).", "r²SCAN+rVV10 relaxation of the stack in our DFT code, 16 runs (164 atoms): 52 to 127 s each on 16 vCPUs (AMD EPYC)."]}